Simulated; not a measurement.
{"formula": "SrNi2TeO6", "space_group": "R3", "property": "orbital make-up of the electronic states", "method": {"name": "r²SCAN+U (U = 2.4 eV on Ni), with Löwdin's projections of the states", "program": "our DFT code", "known_error": "In our tests on eleven compounds of Cr to Ni, VASP's U, which acts on other orbitals than our DFT code's, gave the d states 1 to 9 points more of the valence edge, in one made the lowest empty state another band's, and moved the d states' centre up by up to 0.4 eV and the anion's p down by up to 0.6 in the five where those were compared, while another choice of orbitals often changes a share by 10 to 60% of itself."}, "notes": ["Our DFT code projects the states on free atoms' orbitals, made orthogonal by Löwdin's method, and our own script averages over energy, so counts and shares are approximate.", "A shell's centre is the mean energy of the middle 80% of its filled states, over all its element's atoms, and its marks are the means around their 10% and 90% points. Its count includes its share of the bonds, so a formally empty shell has one too.", "What a shell has below the lowest energy that is counted, as in the 2s bands of N, O and F, is left out, so its count can be short.", "Energies are from the valence-band top, and states are counted down to −12 eV, or −17 for Te 5s. A shell may have gaps between its marks, so its centre is a mean and needn't be a level. Weight in a distant band can pull a mark far out, and the centre too.", "The U lowers the filled states of the shell that it acts on and raises the empty ones, so these figures depend on its size.", "The shares of the highest filled and the lowest empty state are means over any states that are degenerate with them. Those within 0.3 eV can differ, since a flatter band nearby can outweigh that state.", "The empty d shell of Sr is projected on for the shares, and not for the counts.", "The d shell of Sr is wide enough to take in part of the neighbours' states, so its weight in the filled states can be too high.", "These states are calculated without spin–orbit coupling, which would split Te 5p.", "The remaining notes are on the crystal's structure and ground state.", "In our tests on oxides of divalent Mn or Ni, the gap in r²SCAN with a U was mostly too narrow, by up to 1.8 eV.", "r²SCAN+U can choose the wrong magnetic order, or give one to a crystal that really has none."], "caution": "Some of these results are doubtful; see the notes after them.", "structure": {"cell": {"a": 5.36, "c": 14.193}, "sites": [["Sr", "3a", 0, 0, 0], ["Ni", "3a", 0, 0, 0.2545], ["Ni", "3a", 0, 0, 0.4566], ["Te", "3a", 0, 0, 0.7701], ["O", "9b", 0.0042, 0.5627, 0.0283], ["O", "9b", 0.0188, 0.3865, 0.5157]], "relaxed_in": "r²SCAN+U (U = 2.4 eV on Ni)", "starting_structure": "a calculated one from the Open Quantum Materials Database"}, "values": {"filled_shells": {"Ni 3d": {"electrons_per_atom": 8.2, "centre_eV": -2.6, "lower_mark_eV": -4.9, "upper_mark_eV": -0.7}, "Te 5s": {"electrons_per_atom": 0.7, "centre_eV": -9.62, "lower_mark_eV": -10.0, "upper_mark_eV": -7.4}, "Te 5p": {"electrons_per_atom": 1.2, "centre_eV": -5.53, "lower_mark_eV": -6.4, "upper_mark_eV": -2.8}, "O 2p": {"electrons_per_atom": 5.1, "centre_eV": -2.55, "lower_mark_eV": -5.8, "upper_mark_eV": -0.6}}, "shares_within_0.3_eV_of_the_valence_band_top_percent": {"O 2p": 75, "Ni 3d": 22, "Sr 4d": 1, "the rest": 2}, "shares_within_0.3_eV_of_the_conduction_band_bottom_percent": {"O 2p": 28, "Te 5s": 22, "Ni 3d": 1, "the rest": 48}, "shares_of_the_highest_filled_state_percent": {"O 2p": 77, "Ni 3d": 21, "Sr 4d": 1, "the rest": 2}, "shares_of_the_lowest_empty_state_percent": {"O 2p": 25, "Te 5s": 22, "Ni 3d": 1, "the rest": 53}}, "ground_state": {"method": "r²SCAN+U", "program": "our DFT code", "energy_above_hull_meV_per_atom": 81, "magnetic_order": "antiferromagnetic"}, "notes_on_the_results": {"notes": ["The rest of the states lies in shells that aren't named, such as most elements' outer s, or in no orbital, as between the atoms. At the conduction-band bottom it is so large that the named shells are a poor description. Most metals' empty p shells aren't projected on, so their neighbours' counts and shares take in part of that weight.", "The remaining notes are on the crystal's structure and ground state.", "The crystal lies 81 meV per atom above another structure of this formula, one from our own calculations in space group C2/m."]}, "run_times": {"this_property": ["Our DFT code, r²SCAN+U single point with density of states, 2 runs (20 atoms, 6×6×6 k-mesh, 12×12×12 k-mesh for the density of states, spin-polarised): 3.6 to 3.8 min each on 16 vCPUs (AMD EPYC).", "Of these, the runs added for the analysis of the shells (methods run: r²SCAN+U) used 61 vCPU-minutes.", "Of these, the runs added for the analysis of the band edges (methods run: r²SCAN+U) used 58 vCPU-minutes.", "A calculation may also rest on runs that weren't added for it."]}}